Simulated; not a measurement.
{"formula": "Ba2BiAlO6", "space_group": "R-3m", "property": "electric field gradients and quadrupole couplings", "method": {"name": "r²SCAN", "program": "dft", "known_error": "In our tests on 74 crystals, 83 quadrupole couplings of various elements lay typically 10% from the measured ones, and within 25% four times in five, though small ones can be far off."}, "notes": ["The gradients are for atoms at rest. Vzz is the tensor's principal value of largest size. A coupling is the size of eQVzz/h, for the isotope's tabulated quadrupole moment Q (Stone, IAEA, INDC(NDS)-0833, 2021, and for Bi arXiv:2503.19488). A site's number counts its element's sites in the structure's order. The gradients are calculated with harder PAW data than usual, which can change the gradients at elements other than Bi by about a tenth.", "Spin–orbit coupling is left out, which can move the gradients at and beside Bi. In our tests it moved some heavy elements' by next to nothing, and Bi's in Bi₂Se₃ by over half.", "The remaining notes are on the crystal's structure and ground state.", "The gap in r²SCAN is typically 20 to 30% too narrow, by our tests."], "values": {"sites": {"Ba1": {"Vzz_1e21_V_per_m2": 4.75, "asymmetry": 0.0, "isotope": "137Ba", "quadrupole_coupling_size_MHz": 27.1, "highest_NQR_line_MHz": 13.6}, "Ba2": {"Vzz_1e21_V_per_m2": 2.25, "asymmetry": 0.0, "isotope": "137Ba", "quadrupole_coupling_size_MHz": 12.9, "highest_NQR_line_MHz": 6.43}, "Bi": {"Vzz_1e21_V_per_m2": -5.08, "asymmetry": 0.0, "Vzz_axis": "along c", "isotope": "209Bi", "quadrupole_coupling_size_MHz": 51.8, "highest_NQR_line_MHz": 8.63}, "Al1": {"Vzz_1e21_V_per_m2": 0.23, "asymmetry": 0.0, "isotope": "27Al", "quadrupole_coupling_size_MHz": 0.799, "highest_NQR_line_MHz": 0.24}, "Al2": {"Vzz_1e21_V_per_m2": -0.51, "asymmetry": 0.0, "isotope": "27Al", "quadrupole_coupling_size_MHz": 1.79, "highest_NQR_line_MHz": 0.537}, "O1": {"Vzz_1e21_V_per_m2": 7.93, "asymmetry": 0.5, "isotope": "17O", "quadrupole_coupling_size_MHz": 4.91, "highest_NQR_line_MHz": 1.41}, "O2": {"Vzz_1e21_V_per_m2": 11.7, "asymmetry": 0.01, "isotope": "17O", "quadrupole_coupling_size_MHz": 7.21, "highest_NQR_line_MHz": 2.16}}}, "structure": {"cell": {"a": 5.834, "c": 28.952}, "sites": [["Ba", "6c", 0, 0, 0.1318], ["Ba", "6c", 0, 0, 0.284], ["Bi", "6c", 0, 0, 0.4074], ["Al", "3a", 0, 0, 0], ["Al", "3b", 0, 0, 0.5], ["O", "18h", 0.1511, 0.8489, 0.4588], ["O", "18h", 0.1567, 0.8433, 0.0385]], "relaxed_in": "r²SCAN", "starting_structure": "a calculated one from the Alexandria database"}, "ground_state": {"method": "r²SCAN", "program": "dft", "energy_above_hull_meV_per_atom": 54, "magnetic_order": "none"}, "notes_on_the_results": {"notes": ["By Löwdin's projections, Bi's p orbital along the axis of Vzz holds 0.58 electrons, and the two across it 0.58 each on average. These counts move charge from anions to cations, so they compare only between sites with like neighbours, and to about 0.03 electron. In our tests an imbalance of under 0.2 electron followed the gradient poorly."]}, "run_times": {"this_property": ["r²SCAN single point with electric field gradients (20 atoms, 196 k-points, 800 eV cutoff): 52 s on 4 vCPUs (Intel Xeon).", "r²SCAN single point (20 atoms, 196 k-points): 20 s on 4 vCPUs (AMD EPYC).", "Together these used 4.8 vCPU-minutes."]}}